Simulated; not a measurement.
{"formula": "Rh4Zn3Ga", "space_group": "P4/mmm", "property": "optical response and colour of a metal", "method": {"name": "r²SCAN", "program": "dft", "known_error": "In our tests on 21 metals, its reflectance near 633 nm missed the measured one by 4 percentage points in the median, but by 19 to 28 in copper, TiN and AuAl₂, and in an earlier test by 38 in VN."}, "notes": ["The spectrum is that of independent particles, without local fields or spin–orbit coupling. The free electrons' damping isn't calculated, but taken as 0.1 eV. The transitions between bands are smeared by 0.1 eV, and their lifetimes, which would smooth peaks and dips, are left out.", "A reflectance is a flat surface's at normal incidence, and the colour is that of its mirror reflection in daylight. They and ε are means over polarisations. The film is free-standing and has that mean ε, and the sunlight is AM1.5G. The sphere is far smaller than the wavelength, and a value for a range is a mean over photon energy. The dip is the lowest clear local minimum from 390 to 750 nm, and its place is only rough.", "The lowest plasmon is taken as the first energy at which ε₁ rises through zero with an ε₂ under 2, or under 5 if that zero is sharp. The strongest peak of energy loss can lie far higher. Over 8 eV ε₁ often grazes zero, so the plasmon can be many eV wide, and another zero could have counted. Its energy hasn't been tested against measurement."], "structure": {"cell": {"a": 4.224, "c": 5.968}, "sites": [["Rh", "4i", 0, 0.5, 0.2524], ["Zn", "1a", 0, 0, 0], ["Zn", "1b", 0, 0, 0.5], ["Zn", "1c", 0.5, 0.5, 0], ["Ga", "1d", 0.5, 0.5, 0.5]], "relaxed_in": "r²SCAN", "starting_structure": "a calculated one from the Open Quantum Materials Database"}, "values": {"unscreened_plasma_energy_of_free_electrons_eV": 6.65, "polarisation_of_plasmon_and_onset": "none, as they are those of the mean ε", "lowest_plasmon_eV": 16.01, "interband_onset_eV": null, "reflectance_percent": {"450 nm": 50, "550 nm": 49, "633 nm": 47, "650 nm": 47}, "permittivity_at_633_nm": {"ε1": 0.54, "ε2": 14}, "dip_in_reflectance": {"wavelength_nm": 610, "reflectance_percent": 47}, "interband_ε2": {"0.5 eV": 20, "0.75 eV": 14, "1 eV": 13, "1.25 eV": 11, "1.5 eV": 10, "2 eV": 13, "3 eV": 12, "5 eV": 3.9}, "colour_CIELAB": {"L*": 75, "a*": -2, "b*": -2, "C*": 3}, "sunlight_absorbed_by_an_opaque_piece_percent": 39, "daylight_through_a_10_nm_film_percent": 29, "width_of_hyperbolic_range_eV": 0.0, "absorption_of_a_small_sphere_in_water_um2_per_um3": {"400 to 700 nm": 18, "700 to 1350 nm": 8.2}, "mean_interband_ε2_from_800_to_2500_nm": 13}, "ground_state": {"method": "r²SCAN", "program": "dft", "energy_above_hull_meV_per_atom": 0, "magnetic_order": "none"}, "notes_on_the_results": {"notes": ["The free electrons' plasma energy is 6.65 eV (6.6 across c and 6.7 along c). The mean ε₁ first rises through zero at 1.88 eV, but with an ε₂ of 13 that is too damped to count as a plasmon. The lowest zero that is sharp, or has little loss, is the plasmon at 16.01 eV.", "Up to 8 eV, the mean ε₂ of the transitions between bands has local peaks of 16 at 2.4 eV and 7.8 at 5.9 eV. It is already over 1 at 0.3 eV, the lowest energy that is looked at, so no onset is given. A clear window, in which it stays under 1 just above the plasmon, is looked for only where the plasmon lies under 5 eV.", "Between 0.5 and 5 eV, a small sphere of it in water absorbs with its most prominent peak at 4.56 eV, where its cross-section for each volume is 72 μm² per μm³ and ε is −0.53 + 4.9i. The sphere's plasmon needs ε₁ near −3.5 and a small ε₂.", "From 1.84 eV to 1.89 eV, ε₁ is negative for one polarisation and positive for another. But to count as hyperbolic it has to be larger in size than ε₂ in both, and no such range is 0.05 eV wide. Within that stretch it comes nearest at 1.87 eV, where ε is −0.22 + 13i across c and 0.27 + 13i along c."]}, "run_times": {"this_property": ["r²SCAN single point with independent-particle optics (8 atoms, 500 k-points, 54 empty bands): 15 min on 4 vCPUs (AMD EPYC)."]}}